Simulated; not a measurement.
{"formula": "Zr3Fe8Ga", "space_group": "R3m", "property": "magnetic ground state among collinear orders", "method": {"name": "r²SCAN", "program": "dft", "known_error": "On metals of V to Ni other than oxides and halides in our tests, it told rightly whether a magnet has a net moment or is an antiferromagnet in 82 of 96, made strong magnets' net moments 14% too large on average, and gave moments to 13 of 22 that have no magnetic order. Its competing phases and elements may have used any of our builds. Put on one zero, their energies agreed within 0.13 meV per atom in nine of ten, but about one magnetic run in fifty ended in another state."}, "notes": ["The moments are spins alone, and a site's is that within a sphere whose radius is about 0.4 of its atom's shortest bond.", "A label such as Zr1 counts that element's sites, in the structure's order.", "Moments that are too large can reverse the polarisation's sign, as they do in iron.", "r²SCAN puts the magnetic metals Cr, Fe and Co too low in energy beside many of their compounds, so one that has been made can seem unstable, most of all where that element is among its competing phases.", "In our tests r²SCAN made most magnetic metals' net moments too large, a few by over half. A weak moment can be several times too large, and even a large one may not be real."], "caution": "Some of these results are doubtful; see the notes after them.", "structure": {"cell": {"a": 4.955, "c": 24.247}, "sites": [["Zr", "3a", 0, 0, 0], ["Zr", "3a", 0, 0, 0.1279], ["Zr", "3a", 0, 0, 0.5075], ["Fe", "3a", 0, 0, 0.315], ["Fe", "3a", 0, 0, 0.8152], ["Fe", "9b", 0.1666, 0.8334, 0.398], ["Fe", "9b", 0.1675, 0.8325, 0.8993], ["Ga", "3a", 0, 0, 0.6304]], "relaxed_in": "r²SCAN", "starting_structure": "a calculated one from the Open Quantum Materials Database"}, "values": {"magnetic_order": "ferrimagnetic", "kind_of_order_is_decided_in_this_method": true, "net_moment_μB_per_formula_unit": 15.21, "magnetisation_T": 1.03, "site_moments_μB": {"Zr1": -0.68, "Zr2": -0.71, "Zr3": -0.63, "Fe1": 2.44, "Fe2": 2.5, "Fe3": 2.48, "Fe4": 2.45, "Ga": -0.1}, "spin_polarisation_at_fermi_level_percent": -1, "list_of_orders": [{"order": "parallel spins on Fe1, Fe2, Fe3 and Fe4 with Zr1, Zr2 and Zr3 opposed", "energy_meV_per_magnetic_atom": 0}, {"order": "spins opposed in all of the Fe1–Fe4 pairs at 2.45 Å, none of the Fe1–Fe3 pairs at 2.47 Å, none of the Fe2–Fe3 pairs at 2.49 Å and none of the Fe2–Fe4 pairs at 2.49 Å", "energy_meV_per_magnetic_atom": 27}, {"order": "spins opposed in none of the Fe1–Fe4 pairs at 2.45 Å, all of the Fe1–Fe3 pairs at 2.47 Å, none of the Fe2–Fe3 pairs at 2.49 Å and none of the Fe2–Fe4 pairs at 2.49 Å", "energy_meV_per_magnetic_atom": 60}]}, "ground_state": {"method": "r²SCAN", "program": "dft", "energy_above_hull_meV_per_atom": 57}, "notes_on_the_results": {"notes": ["By their coarse meshes of k-points, the list's energies can be several meV off.", "The polarisation is averaged over about 0.1 eV, and is negative since it favours the minority spin.", "This is the lowest state found from 20 collinear starts. The list's distances and energies, per Fe, are from rougher runs with fewer k-points, on the structure relaxed from parallel spins. With the two compared states relaxed and with the full k-points, the best other state whose large spins aren't parallel lies 21 meV per Fe higher. The best other state turns over less often than the simplest orders do, as with two layers up and two down, or unevenly, as with one spin in four. Against parallel spins, the lowest of the simplest lies at +93 meV per Fe with the full k-points. The list leaves out further states, from +80 up."]}}